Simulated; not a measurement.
{"material": "amorphous Si₀.₉Al₀.₁O₁.₁₉N₀.₅₁ on 4H-SiC", "family": "amorphous insulators on GaN and silicon carbide", "design": {"channel": "4H-SiC", "host": "Si", "guest": "Al", "share": 0.1, "nitrogen": 0.3}, "what": "one cell of amorphous Si₀.₉Al₀.₁O₁.₁₉N₀.₅₁", "formula": "Al5N23O53Si40", "method": "Quenched from the melt with the learned potential PET-MAD, which also gave the vibrations, and relaxed with its cell in r²SCAN (our DFT code). The gap with vibrations is from one snapshot, so its difference from the gap at rest is noisy. A gap is at Γ. It passes over one filled level for every 20 anions, and up to as many empty ones that are spread over fewer than ten atoms. The optical permittivity is from r²SCAN in VASP.", "check_against_measurements": {"summary": "Barriers for holes were compared with 18 photoemission values from three groups, mostly of simple oxides on GaN. A change of insulator within one group's values was 0.63 eV off, against 1.03 eV for predicting no change, but among the metal oxides alone it was hardly better than predicting no change. Barriers for electrons failed the same check (1.6 eV off, no better than no change), and oxynitrides, the interface's own dipole and the other properties are unchecked.", "properties": {"barrier for holes": {"bar": "missed, with an error in a change of 0.63 eV, where 0.5 was allowed and predicting no change gives 1.03", "least_change_taken_as_resolved": "0.65 eV"}}, "failed": {"barrier for electrons": "an error in a change of 1.63 eV, against a bar of 0.50 and 1.60 for predicting no change"}}, "known_limit": "Against 12 measured cases on GaN and SiC, ten of this method's conduction edges were within about 0.8 eV, as often high as low. MgO's was about 3 eV too low, and that of an oxide of Al and Ti 1.5 eV too high. So a change in the barrier for electrons between insulators was no better than predicting none.", "caveats": ["By our own rule, a cell is partly crystallised if its cations' strongest Bragg peak is over half a perfect crystal's. Glassy ones have 0.15 to 0.4 of it, and some lie between.", "The hybrid's gaps of these glasses can miss those of real films by about 2 eV either way. Silica's is 9.9 eV against a measured 8.9 (Afanas'ev and Stesmans, 2000), and MgO's barriers on GaN are 2.3 eV for holes and 0.1 for electrons, against a measured 1.2 and 2.8 (Supardan and colleagues, 2019)."], "quench_ps": 13.8, "partly_crystallised": false, "density_g_cm3": 2.423, "optical_permittivity_zz": 2.561, "gap_ev": {"r2scan": 4.375, "hse06": 5.374, "dielectric_dependent_pbe0": 7.438, "dielectric_dependent_pbe0_with_vibrations": 7.135}, "cations": {"Al": {"anions_around": 4.2, "median_bond_angstrom": 1.863}, "Si": {"anions_around": 4.025, "median_bond_angstrom": 1.659}}, "largest_force_left_ev_angstrom": 0.026, "structure_from_learned_potential": {"lattice_angstrom": [[11.851, 0.0, 0.0], [0.0, 11.851, 0.0], [0.0, 0.0, 11.851]], "sites_fractional": [["O", 0.618, 0.9302, 0.6902], ["Si", 0.2514, 0.4524, 0.4739], ["N", 0.8733, 0.3652, 0.2304], ["O", 0.1882, 0.3155, 0.9779], ["Si", 0.9169, 0.9598, 0.1958], ["O", 0.5334, 0.4491, 0.0344], ["Si", 0.8708, 0.2132, 0.9248], ["O", 0.3808, 0.9133, 0.9982], ["O", 0.9974, 0.0547, 0.1487], ["Al", 0.0622, 0.7494, 0.5133], ["O", 0.465, 0.2726, 0.8575], ["O", 0.6932, 0.7477, 0.5869], ["N", 0.1624, 0.5258, 0.3833], ["O", 0.1419, 0.5605, 0.929], ["O", 0.9837, 0.6781, 0.0442], ["N", 0.1406, 0.8127, 0.6303], ["O", 0.1574, 0.7702, 0.3816], ["O", 0.3498, 0.9624, 0.2029], ["Si", 0.8673, 0.9076, 0.4334], ["Si", 0.0915, 0.9468, 0.6036], ["O", 0.4657, 0.1135, 0.0861], ["O", 0.7657, 0.7125, 0.8539], ["N", 0.1334, 0.4146, 0.55], ["N", 0.8094, 0.1232, 0.668], ["N", 0.5155, 0.653, 0.4437], ["Si", 0.9584, 0.3885, 0.8498], ["Si", 0.8137, 0.9736, 0.9717], ["O", 0.9723, 0.2805, 0.6274], ["Si", 0.2637, 0.2136, 0.0243], ["Al", 0.6658, 0.7781, 0.9379], ["O", 0.0518, 0.2718, 0.1565], ["Si", 0.8416, 0.2563, 0.6751], ["N", 0.9843, 0.6199, 0.4985], ["Al", 0.0528, 0.151, 0.2414], ["Si", 0.9361, 0.324, 0.1043], ["O", 0.1265, 0.6557, 0.1993], ["N", 0.5697, 0.9347, 0.1337], ["Si", 0.5806, 0.4433, 0.1622], ["O", 0.3641, 0.7396, 0.6042], ["Si", 0.2749, 0.1314, 0.6141], ["O", 0.9859, 0.3021, 0.9583], ["N", 0.5677, 0.3013, 0.2089], ["O", 0.771, 0.9466, 0.5208], ["Si", 0.0063, 0.6213, 0.9233], ["O", 0.9142, 0.4624, 0.0671], ["Si", 0.6102, 0.8031, 0.1782], ["O", 0.6617, 0.1081, 0.2783], ["Si", 0.2755, 0.6031, 0.8789], ["O", 0.5063, 0.0499, 0.8511], ["Si", 0.884, 0.0306, 0.7387], ["Si", 0.3949, 0.2361, 0.4063], ["O", 0.2035, 0.021, 0.5831], ["O", 0.9203, 0.4118, 0.4448], ["O", 0.3372, 0.5307, 0.5457], ["N", 0.8488, 0.3047, 0.8126], ["Si", 0.6345, 0.6348, 0.5334], ["Si", 0.3886, 0.8225, 0.899], ["O", 0.1932, 0.2301, 0.6573], ["O", 0.7046, 0.4997, 0.1686], ["O", 0.2403, 0.6498, 0.7572], ["N", 0.895, 0.6138, 0.2485], ["O", 0.0182, 0.0139, 0.6967], ["O", 0.3051, 0.1374, 0.9197], ["Si", 0.5903, 0.9488, 0.8222], ["Si", 0.4525, 0.2237, 0.1676], ["O", 0.544, 0.5917, 0.6342], ["N", 0.0162, 0.906, 0.4736], ["N", 0.1569, 0.0262, 0.3114], ["Si", 0.8743, 0.7937, 0.8326], ["O", 0.3485, 0.6978, 0.9443], ["O", 0.3686, 0.1195, 0.7102], ["Si", 0.9944, 0.6982, 0.1813], ["Si", 0.044, 0.4966, 0.4698], ["Si", 0.4685, 0.6337, 0.3097], ["N", 0.7367, 0.5504, 0.473], ["O", 0.9338, 0.5199, 0.8691], ["O", 0.9918, 0.7182, 0.8277], ["N", 0.8752, 0.0763, 0.8871], ["O", 0.5315, 0.2406, 0.4208], ["O", 0.5072, 0.7356, 0.2306], ["O", 0.6586, 0.7313, 0.0742], ["Si", 0.8422, 0.496, 0.1817], ["Si", 0.0932, 0.8971, 0.3362], ["O", 0.8994, 0.868, 0.947], ["Si", 0.2612, 0.7694, 0.6909], ["Si", 0.4424, 0.9785, 0.1025], ["O", 0.7682, 0.3595, 0.6145], ["N", 0.7978, 0.9792, 0.1161], ["O", 0.502, 0.5148, 0.2509], ["Si", 0.7297, 0.8736, 0.63], ["O", 0.8296, 0.2366, 0.0536], ["N", 0.3673, 0.1775, 0.2774], ["N", 0.0016, 0.8413, 0.228], ["O", 0.3428, 0.1568, 0.5007], ["N", 0.3212, 0.4686, 0.8829], ["O", 0.5241, 0.8181, 0.8618], ["O", 0.6923, 0.864, 0.2733], ["N", 0.6902, 0.9314, 0.9164], ["Si", 0.8861, 0.301, 0.3509], ["Al", 0.8585, 0.636, 0.4034], ["Al", 0.4362, 0.3833, 0.9495], ["Si", 0.2728, 0.0683, 0.2401], ["N", 0.0914, 0.387, 0.7855], ["O", 0.8462, 0.7781, 0.4123], ["O", 0.3314, 0.6457, 0.3075], ["O", 0.372, 0.2962, 0.0729], ["N", 0.8428, 0.885, 0.7234], ["N", 0.7461, 0.3005, 0.3982], ["O", 0.3309, 0.3573, 0.4174], ["Si", 0.6347, 0.2372, 0.3281], ["Si", 0.4141, 0.1495, 0.8342], ["O", 0.9734, 0.2, 0.3594], ["O", 0.3134, 0.8537, 0.7893], ["Si", 0.1873, 0.4152, 0.8872], ["Si", 0.1971, 0.6461, 0.3138], ["Si", 0.6838, 0.9904, 0.2073], ["Si", 0.4313, 0.6282, 0.5599], ["Si", 0.7716, 0.4129, 0.4908], ["Si", 0.0968, 0.3247, 0.654], ["O", 0.2208, 0.132, 0.1239], ["O", 0.8674, 0.9903, 0.3238]]}, "structure_after_r2scan": {"lattice_angstrom": [[11.797, -0.023, -0.067], [-0.023, 11.718, -0.268], [-0.067, -0.268, 12.046]], "sites_fractional": [["O", 0.6215, 0.932, 0.6924], ["Si", 0.2498, 0.4515, 0.4775], ["N", 0.8744, 0.3676, 0.2279], ["O", 0.1892, 0.3192, 0.9816], ["Si", 0.9165, 0.9596, 0.1983], ["O", 0.5288, 0.4485, 0.047], ["Si", 0.866, 0.2188, 0.9178], ["O", 0.3803, 0.9137, 0.9933], ["O", 0.9999, 0.0484, 0.1472], ["Al", 0.0591, 0.7537, 0.5105], ["O", 0.4603, 0.2675, 0.8716], ["O", 0.6988, 0.7483, 0.5851], ["N", 0.163, 0.5251, 0.3875], ["O", 0.1443, 0.5662, 0.9277], ["O", 0.9847, 0.6805, 0.0473], ["N", 0.1394, 0.8144, 0.6297], ["O", 0.1542, 0.7703, 0.3838], ["O", 0.346, 0.958, 0.1952], ["Si", 0.8667, 0.912, 0.4338], ["Si", 0.0937, 0.9506, 0.6055], ["O", 0.4649, 0.1106, 0.0886], ["O", 0.7682, 0.7136, 0.8467], ["N", 0.1313, 0.4244, 0.5551], ["N", 0.8145, 0.1202, 0.6651], ["N", 0.5163, 0.6575, 0.4452], ["Si", 0.9587, 0.3898, 0.8479], ["Si", 0.8143, 0.9787, 0.9722], ["O", 0.9735, 0.2822, 0.6249], ["Si", 0.2571, 0.2149, 0.0338], ["Al", 0.6669, 0.7767, 0.9319], ["O", 0.0484, 0.2744, 0.1429], ["Si", 0.843, 0.2558, 0.6706], ["N", 0.9807, 0.6234, 0.4977], ["Al", 0.0619, 0.1563, 0.2253], ["Si", 0.9302, 0.3276, 0.0987], ["O", 0.1249, 0.6484, 0.2035], ["N", 0.5662, 0.9262, 0.1336], ["Si", 0.5761, 0.4404, 0.1723], ["O", 0.3636, 0.7415, 0.6064], ["Si", 0.2803, 0.1332, 0.6129], ["O", 0.9824, 0.3058, 0.9543], ["N", 0.5697, 0.2975, 0.2117], ["O", 0.7699, 0.9481, 0.5219], ["Si", 0.009, 0.6274, 0.9249], ["O", 0.8984, 0.4637, 0.0654], ["Si", 0.6096, 0.7935, 0.1705], ["O", 0.6582, 0.1018, 0.2787], ["Si", 0.2758, 0.6022, 0.8723], ["O", 0.4997, 0.0446, 0.8518], ["Si", 0.8881, 0.0325, 0.7395], ["Si", 0.399, 0.2316, 0.4125], ["O", 0.2052, 0.0231, 0.5789], ["O", 0.9233, 0.4116, 0.4427], ["O", 0.3422, 0.5303, 0.544], ["N", 0.8469, 0.3074, 0.8073], ["Si", 0.6367, 0.6349, 0.5309], ["Si", 0.3898, 0.8224, 0.893], ["O", 0.2002, 0.2398, 0.6429], ["O", 0.6981, 0.5027, 0.1837], ["O", 0.2396, 0.6461, 0.7526], ["N", 0.8942, 0.6157, 0.2489], ["O", 0.0242, 0.0193, 0.7015], ["O", 0.2987, 0.1328, 0.9309], ["Si", 0.5901, 0.9474, 0.8222], ["Si", 0.4511, 0.2212, 0.1731], ["O", 0.5477, 0.5945, 0.6299], ["N", 0.0164, 0.9113, 0.4755], ["N", 0.1601, 0.0238, 0.3132], ["Si", 0.8768, 0.796, 0.8296], ["O", 0.3518, 0.6983, 0.937], ["O", 0.3579, 0.1196, 0.7205], ["Si", 0.9944, 0.6966, 0.184], ["Si", 0.0437, 0.5002, 0.4716], ["Si", 0.4673, 0.6332, 0.3133], ["N", 0.7375, 0.5475, 0.4701], ["O", 0.9355, 0.5222, 0.8729], ["O", 0.996, 0.7208, 0.8307], ["N", 0.8728, 0.0788, 0.8848], ["O", 0.536, 0.2472, 0.4213], ["O", 0.514, 0.7224, 0.2283], ["O", 0.6537, 0.7243, 0.0614], ["Si", 0.8364, 0.4973, 0.1836], ["Si", 0.0929, 0.8991, 0.3397], ["O", 0.9008, 0.8728, 0.9447], ["Si", 0.2582, 0.7678, 0.6905], ["Si", 0.4411, 0.9749, 0.1009], ["O", 0.771, 0.3582, 0.6086], ["N", 0.7983, 0.9808, 0.116], ["O", 0.4933, 0.506, 0.2624], ["Si", 0.7334, 0.8769, 0.6295], ["O", 0.8225, 0.2413, 0.0444], ["N", 0.372, 0.1721, 0.2825], ["N", 0.0019, 0.8412, 0.2319], ["O", 0.3609, 0.1503, 0.5085], ["N", 0.322, 0.4668, 0.883], ["O", 0.5245, 0.8155, 0.8542], ["O", 0.6982, 0.8566, 0.2613], ["N", 0.6888, 0.933, 0.918], ["Si", 0.8911, 0.3015, 0.3429], ["Al", 0.8569, 0.6371, 0.402], ["Al", 0.4321, 0.3834, 0.9594], ["Si", 0.2736, 0.0642, 0.2439], ["N", 0.0926, 0.3836, 0.7872], ["O", 0.8455, 0.7806, 0.4101], ["O", 0.3304, 0.6503, 0.3111], ["O", 0.3672, 0.2954, 0.0854], ["N", 0.8476, 0.8854, 0.7221], ["N", 0.7528, 0.296, 0.393], ["O", 0.3225, 0.3465, 0.4255], ["Si", 0.6361, 0.2347, 0.3274], ["Si", 0.4058, 0.1443, 0.8441], ["O", 0.9854, 0.2058, 0.345], ["O", 0.3099, 0.8547, 0.7898], ["Si", 0.1891, 0.4125, 0.8891], ["Si", 0.1958, 0.6436, 0.3172], ["Si", 0.6831, 0.9843, 0.2033], ["Si", 0.4341, 0.6316, 0.5589], ["Si", 0.7756, 0.4103, 0.4884], ["Si", 0.0985, 0.3293, 0.6514], ["O", 0.2138, 0.1379, 0.136], ["O", 0.8681, 0.9923, 0.3261]]}, "run_times": ["r²SCAN and HSE06 on the channel's crystal in our DFT code (8 atoms): 8 s on 16 vCPUs (Intel Xeon).", "melt, quench and vibrations of the glass with PET-MAD, 6 runs (121 atoms): 1,968 to 2,342 s each on 4 vCPUs (AMD EPYC).", "r²SCAN relaxation of the glass in our DFT code, 6 runs (121 atoms): 79 to 375 s each on 16 vCPUs (AMD EPYC, Intel Xeon).", "levels of the glass in our DFT code, once with HSE06 and twice with dielectric-dependent PBE0, 6 runs (121 atoms): 205 to 461 s each on 16 vCPUs (AMD EPYC, Intel Xeon).", "melt and quench of the insulator on the channel with PET-MAD, 10 runs (289 atoms): 1,358 to 1,870 s each on 16 vCPUs (AMD EPYC).", "r²SCAN relaxation of the stack in our DFT code, 10 runs (385 atoms): 147 to 444 s each on 16 vCPUs (AMD EPYC, Intel Xeon)."]}